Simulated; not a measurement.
{"formula": "EuRu2Ge2", "space_group": "I4/mmm", "property": "orbital make-up of the electronic states", "method": {"name": "r²SCAN, with Löwdin's projections of the states", "program": "our DFT code", "known_error": "In our tests on 61 crystals, our DFT code and VASP agreed within 0.05 eV on a centre and 1 point on a share nine times in ten, but another choice of orbitals often changes a share by 10 to 60% of itself, and typically moves a centre by 0.1 eV, or by 0.3 for an early metal's d and 0.7 for a metal's p."}, "notes": ["Our DFT code projects the states on free atoms' orbitals, made orthogonal by Löwdin's method, and our own script averages over energy, so counts and shares are approximate.", "A shell's centre is the mean energy of the middle 80% of its filled states, over all its element's atoms, and its marks are the means around their 10% and 90% points. Its count includes its share of the bonds, so a formally empty shell has one too.", "Energies are from the Fermi level, and states are counted down to −12 eV, or −17 for Eu 5d, Ge 4s and Ge 4p. A shell may have gaps between its marks, so its centre is a mean and needn't be a level. Weight in a distant band can pull a mark far out, and the centre too.", "Densities of states are of both spins, and are converged to about 5%, except beside narrow peaks and in dips. Those at the Fermi level are averaged over about 0.1 eV, so beside a steep edge they take in its tail.", "The rest of the states lies in shells that aren't named, such as most elements' outer s, or in no orbital, as between the atoms. Most metals' empty p shells aren't projected on, so their neighbours' counts and shares take in part of that weight.", "The d shell of Eu is wide enough to take in part of the neighbours' states, so its weight in the filled states and at the Fermi level can be too high.", "These states are calculated without spin–orbit coupling, which would split Eu 4f.", "The remaining notes are on the crystal's structure and ground state.", "r²SCAN puts Eu's filled 4f levels too high, which narrows the gap of a compound of divalent Eu or closes it, and its volume can be 5% too small.", "r²SCAN can choose the wrong magnetic order in a metal."], "values": {"filled_shells": {"Eu 5d": {"electrons_per_atom": 1.6, "centre_eV": -3.3, "lower_mark_eV": -9.2, "upper_mark_eV": -0.5}, "Eu 4f": {"electrons_per_atom": 6.8, "centre_eV": -0.38, "lower_mark_eV": -0.6, "upper_mark_eV": -0.2}, "Ru 4d": {"electrons_per_atom": 7.5, "centre_eV": -2.12, "lower_mark_eV": -4.5, "upper_mark_eV": -0.6}, "Ge 4s": {"electrons_per_atom": 1.3, "centre_eV": -9.09, "lower_mark_eV": -10.1, "upper_mark_eV": -5.8}, "Ge 4p": {"electrons_per_atom": 2.7, "centre_eV": -3.27, "lower_mark_eV": -5.2, "upper_mark_eV": -1.2}}, "states_at_the_fermi_level_per_eV_per_atom": 0.73, "mean_states_per_eV_per_atom_in_ranges_from_the_fermi_level": {"−1.5 to 0 eV": 1.84, "−0.3 to 0 eV": 1.71, "0 to 0.3 eV": 0.57, "0 to 1.5 eV": 0.4}, "shares_at_the_fermi_level_percent": {"Eu 4f": 40, "Ru 4d": 36, "Ge 4p": 10, "Eu 5d": 10, "Ge 4s": 2, "the rest": 3}, "states_at_the_fermi_level_per_eV_per_atom_of_its_element": {"Eu 5d": 0.36, "Eu 4f": 1.45, "Ru 4d": 0.66, "Ge 4s": 0.029, "Ge 4p": 0.18}}, "structure": {"cell": {"a": 4.282, "c": 10.095}, "sites": [["Eu", "2a", 0, 0, 0], ["Ru", "4d", 0, 0.5, 0.25], ["Ge", "4e", 0, 0, 0.3633]], "relaxed_in": "r²SCAN", "starting_structure": "a calculated one from the Materials Project"}, "ground_state": {"method": "r²SCAN", "program": "our DFT code", "energy_above_hull_meV_per_atom": 0, "magnetic_order": "ferromagnetic"}, "notes_on_the_results": {"notes": ["Within 1.5 eV of the Fermi level the density of states, per eV and atom and averaged over about 0.1 eV, is highest (4.51) at −0.40 eV. It stays above half of that from −0.58 to −0.23 eV. Within 1.5 eV of the Fermi level it is lowest (0.31) at +0.90 eV."]}, "run_times": {"this_property": ["Our DFT code, r²SCAN single point with density of states (5 atoms, 9×9×9 k-mesh, 17×17×17 k-mesh for the density of states, spin-polarised): 27 s on 16 vCPUs (AMD EPYC)."]}}